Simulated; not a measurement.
{"formula": "Mg3Hg2Se5", "space_group": "I-4m2", "property": "lattice thermal conductivity", "of": {"temperature_K": 600}, "method": {"name": "the phonons' Boltzmann equation with three-phonon, four-phonon and isotope scattering, and wave-like tunnelling between branches, on forces from r²SCAN+rVV10", "program": "The DFT code, phono3py 4.13 and FourPhonon 1.3, with our own scripts for the force constants", "known_error": "In our tests near 300 K, some in PBEsol, crystals that were too anharmonic for this method or had imaginary modes came out at 0.3 to 4 times the measured value."}, "notes": ["Mg and Hg are ordered here on sites with like surroundings, over which a real sample may mix them at random. The conductivity is the ordered model's. Scattering by disorder is left out, so the disordered alloy's may be several times lower, above all where it mixes unlike masses.", "An element's sites are numbered in the order in which the structure lists them.", "Wavevectors q are in the reciprocal axes of the conventional cell.", "The values leave out spin–orbit coupling.", "The remaining notes are on the crystal's structure and ground state.", "Without spin–orbit coupling, a narrow gap in r²SCAN+rVV10 of a compound of Sb, Te, Hg or Tl can be too wide as well as too narrow."], "caution": "Some of these results are doubtful; see the notes after them.", "structure": {"cell": {"a": 4.264, "c": 29.909}, "sites": [["Mg", "2a", 0, 0, 0], ["Mg", "4e", 0, 0, 0.4035], ["Hg", "4e", 0, 0, 0.1972], ["Se", "2c", 0, 0.5, 0.25], ["Se", "4f", 0, 0.5, 0.0483], ["Se", "4f", 0, 0.5, 0.6441]], "relaxed_in": "r²SCAN+rVV10", "starting_structure": "a calculated one, made by putting other elements into a structure from the Materials Project or the Crystallography Open Database and relaxing it with the learned potential PET-OMat"}, "values": {"conductivity_W_per_m_K": null}, "ground_state": {"method": "r²SCAN+rVV10", "program": "dft", "energy_above_hull_meV_per_atom": 32, "magnetic_order": "none"}, "notes_on_the_results": {"notes": ["The conductivity isn't settled, since in displacements as large as thermal motion's at 600 K the cubic forces are 35.2% of the harmonic ones, and we trust force constants of the lattice at rest only up to 30%. The fitted force constants give no imaginary phonon.", "Its phonons' widths are on average 22.5% of their frequencies, counting none as over 100%, where we trust this perturbation theory only up to 8%. Without four-phonon scattering, whose calculated rates are unsure once they are so high, the mean width would be 8.3%. The solution itself came to 0.52 W/(m K), as a mean over directions. That and the figures below may be far off, and count as no values. In our tests, crystals that were too anharmonic mostly came out at 0.4 to 0.9 times their measured conductivities, but CuI at 4 times. The force constants were fitted to the forces in 128 randomly displaced supercells, with Born charges found by perturbation theory with r²SCAN.", "By direction, the solution came to 0.65 W/(m K) in the plane of a and b, and 0.25 along c.", "The heat capacity is 1.50 MJ/(m³ K). In displacements as large as classical thermal motion's, the cubic forces are 35% of the harmonic ones. The strongest bonds set that figure, which says little of a loosely held atom. Over all the modes, most of which carry little heat, the phonons' widths are on average 22.5% of their frequencies, and would be 8.3% without four-phonon scattering. Four-phonon collisions make 47% of the scattering of those that carry the heat.", "Half of the heat is carried by phonons below 73 cm⁻¹, and nine tenths below 110, in a spectrum that reaches 329 and whose widest gap runs from 181 to 261. Half is carried by free paths of over 2.3 nm, in modes that hold 5.7% of the heat capacity. Half is carried by phonons that are faster than 1.5 km/s, and half by those that live longer than 1.5 ps. These medians follow whichever modes still carry the heat, so more scattering can raise them. Those figures are of the mean over directions. In the worst one, half of the heat is carried by modes that hold 0.42% of the heat capacity, and the carriers' velocities have a median component that way of 0.97 km/s, and their lifetimes a median of 1.4 ps. In the best, those are 3.3%, 1.3 km/s and 1.6 ps.", "By frequency, in steps of 20 cm⁻¹ from zero, the shares of the heat are 4, 8, 14, 38, 23, 5, 2 and 1%, with 4% above 160. By branch, counted from the lowest at each wavevector, the first 6 carry 1, 1, 2, 3, 5 and 16%, and the other 24 together 72%.", "These are the 8 modes with the largest shares of the heat on this mesh of 1,014 wavevectors, each with its number of equivalent wavevectors, its frequency, speed and lifetime, and their joint share: branch 5 at q = (1/13, 0, 0), ×4, 21 cm⁻¹, 2.7 km/s, 6.6 ps, 2.0%; branch 8 at q = (2/13, 1/13, 1/3), ×16, 58 cm⁻¹, 2.1 km/s, 2.2 ps, 0.9%; branch 7 at q = (6/13, 1/13, 2/3), ×16, 65 cm⁻¹, 1.7 km/s, 3.5 ps, 0.9%; branch 7 at q = (6/13, 1/13, 1/3), ×16, 64 cm⁻¹, 1.6 km/s, 3.5 ps, 0.8%; branch 3 at q = (1/13, 0, 0), ×4, 13 cm⁻¹, 1.9 km/s, 4.8 ps, 0.8%; branch 9 at q = (6/13, 2/13, 1/3), ×16, 80 cm⁻¹, 1.9 km/s, 2.2 ps, 0.7%; branch 9 at q = (6/13, 2/13, 2/3), ×16, 79 cm⁻¹, 1.8 km/s, 2.2 ps, 0.6%; branch 8 at q = (6/13, 1/13, 2/3), ×16, 69 cm⁻¹, 1.3 km/s, 4.2 ps, 0.6%. The modes nearest Γ also stand for the longer waves that the mesh misses, so their shares, and those of the lowest frequencies, depend on the mesh. The four-phonon rates are sampled at random, so the lifetime and share of a mode that is scattered mostly that way can be far off.", "It would be 84% higher without four-phonon scattering, 1% higher with one isotope of each element, and 1% lower by relaxation times, which treat every collision as resisting the flow. Tunnelling between modes gives 41% of it, or 0.21 W/(m K), which is left out of the shares of the heat above. In grains of 100 nm, whose walls scatter every phonon, it is 0.51 W/(m K), or 98% as much. Of the heat in those grains, tunnelling aside, half is carried below 73 cm⁻¹ and nine tenths below 110, and the lowest three branches carry 4%. With the bulk crystal's tunnelling, the conductivity within such a grain is 0.64 W/(m K) along a, 0.64 along b and 0.24 along c. Tunnelling isn't calculated again for the mean values without four-phonon scattering, with one isotope of each element and in grains, but is held at 0.21 W/(m K).", "By the fitted force constants, the lowest optical mode at Γ is 12 cm⁻¹, moving the atoms mostly perpendicular to c, with 84% of its kinetic energy on Hg and 15% on Se; and the lowest mode of the waves that double the cell, at the zone-boundary point q = (0, 0, 1), is 12 cm⁻¹, moving the atoms mostly perpendicular to c, with 84% of its kinetic energy on Hg and 16% on Se (13% on Se1). Under 40 cm⁻¹ the fit can be off by tens of cm⁻¹, and can hide a weak instability.", "At 600 K its phonons are strongly damped. Heat then also shifts their frequencies, which is left out, and can change the value by a third or more.", "Its harmonic spectrum, by frozen waves, leaves it unsettled whether any mode is imaginary."]}, "run_times": {"this_property": ["Drawing of randomly displaced supercells: 2 s on 4 vCPUs (Intel Xeon).", "r²SCAN+rVV10 single point, 132 runs: from 9 s (40 atoms, 4 k-points) to 51 s (50 atoms, 18 k-points) on 16 vCPUs (AMD EPYC), summing to 39 min.", "r²SCAN DFPT permittivity and Born charges with their ground state (10 atoms, 100 k-points, 675-point k-mesh for the density and further k-points of its own for the field's response): 2.1 min on 16 vCPUs (AMD EPYC).", "phono3py and FourPhonon, phonon Boltzmann transport with three-phonon scattering and randomly sampled four-phonon processes, after a fit of force constants to given forces (10 atoms, 1,014 three-phonon q-points): 11 min on 16 vCPUs (AMD EPYC).", "Together these used 14 vCPU-hours."]}}